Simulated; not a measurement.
{"formula": "Cs3Er2I9", "space_group": "P6_3/mmc", "property": "infrared spectrum", "method": {"name": "r²SCAN+rVV10, from the harmonic vibrations at Γ and the Born charges, with the response to a field in r²SCAN", "program": "our DFT code", "known_error": "In our tests of r²SCAN on 200 measured infrared and Raman lines of 41 crystals, half of the frequencies were within 1.6% and nine in ten within 7%, soft ones worst, but no intensity was compared with a measurement; none of those tests used our PAW files with 4f in the core."}, "notes": ["By symmetry, the optical modes are 5A1g + 6E1g + 8E2g, seen in Raman spectra alone; 5A2u + 7E1u, seen in infrared spectra alone; and A1u + 2A2g + 6B1g + 2B1u + B2g + 5B2u + 6E2u, seen in neither.", "Only a few kinds of bond are examined in naming a mode's motion, so it may also stretch others.", "The lines are at their harmonic, transverse frequencies. Stability away from Γ wasn't calculated. Intensities are areas, averaged over directions and for a mole of the formula as it's written. A relative one has the largest as 100, and is null where symmetry forbids the line. Brackets give the direction of the field that is absorbed. Only the main shares of the kinetic energy are given.", "The values leave out spin–orbit coupling.", "The remaining notes are on the crystal's structure and ground state.", "Er is calculated as trivalent, with its 4f electrons held in the core, so their moment and levels are left out. Its PAW file is pslibrary's, regenerated with an added f projector that was set by agreement with VASP.", "The gap in r²SCAN+rVV10 is usually too narrow, but the 4f levels that are left out, above all Pr's and Tb's, can really lie inside a wide gap, and make the real one narrower still.", "With spin–orbit coupling a gap in r²SCAN+rVV10 is usually too narrow, so it needn't be nearer the real one than the gap without.", "The ground state's values with spin–orbit coupling are our DFT code's without it, plus the changes that VASP finds in r²SCAN, since our DFT code can't add it with our PAW files that hold 4f electrons in the core."], "caution": "Some of these results are doubtful; see the notes after them.", "structure": {"cell": {"a": 8.324, "c": 20.943}, "sites": [["Cs", "2b", 0, 0, 0.25], ["Cs", "4f", "1/3", "2/3", 0.0716], ["Er", "4f", "1/3", "2/3", 0.6553], ["I", "6h", 0.5015, 0.003, 0.25], ["I", "12k", 0.1623, 0.3246, 0.5837]], "relaxed_in": "r²SCAN+rVV10", "starting_structure": "a measured one from the Crystallography Open Database"}, "values": {"infrared_active_lines": 12, "strongest_line_cm-1": 156, "its_intensity_km_per_mol": 334, "total_intensity_km_per_mol": 793, "highest_polar_longitudinal_frequency_cm-1": 168, "lines": [{"frequency_cm-1": 7, "symmetry": "A2g", "relative_intensity": null, "raman_active": false, "kinetic_energy": "I 100%", "motion": "turns Er₂I₉ groups"}, {"frequency_cm-1": 10, "symmetry": "E2u", "relative_intensity": null, "raman_active": false, "kinetic_energy": "I 67%, Cs 23%", "motion": "turns Er₂I₉ groups"}, {"frequency_cm-1": 13, "symmetry": "E1g", "relative_intensity": null, "raman_active": true, "kinetic_energy": "I 89%", "motion": "turns Er₂I₉ groups"}, {"frequency_cm-1": 15, "symmetry": "E2g", "relative_intensity": null, "raman_active": true, "kinetic_energy": "I 65%, Er 21%", "motion": "shifts Er₂I₉ groups"}, {"frequency_cm-1": 21, "symmetry": "B2g", "relative_intensity": null, "raman_active": false, "kinetic_energy": "I 100%", "motion": "bends Er₂I₉ groups"}, {"frequency_cm-1": 22, "symmetry": "B1u", "relative_intensity": null, "raman_active": false, "kinetic_energy": "I 100%", "motion": "turns Er₂I₉ groups"}, {"frequency_cm-1": 27, "symmetry": "B1g", "relative_intensity": null, "raman_active": false, "kinetic_energy": "Cs 49%, I 39%"}, {"frequency_cm-1": 27, "symmetry": "E2g", "relative_intensity": null, "raman_active": true, "kinetic_energy": "I 88%", "motion": "bends Er₂I₉ groups"}, {"frequency_cm-1": 30, "symmetry": "E1u (⊥ c)", "relative_intensity": 2, "raman_active": false, "kinetic_energy": "Cs 54%, I 43%"}, {"frequency_cm-1": 32, "symmetry": "A1u", "relative_intensity": null, "raman_active": false, "kinetic_energy": "I 100%", "motion": "bends Er₂I₉ groups"}, {"frequency_cm-1": 32, "symmetry": "A2u (∥ c)", "relative_intensity": 3, "raman_active": false, "kinetic_energy": "Cs 88%"}, {"frequency_cm-1": 33, "symmetry": "E1g", "relative_intensity": null, "raman_active": true, "kinetic_energy": "Cs 89%"}, {"frequency_cm-1": 34, "symmetry": "E2g", "relative_intensity": null, "raman_active": true, "kinetic_energy": "Cs 94%"}, {"frequency_cm-1": 35, "symmetry": "B1g", "relative_intensity": null, "raman_active": false, "kinetic_energy": "Cs 70%, Er 17%"}, {"frequency_cm-1": 36, "symmetry": "B2u", "relative_intensity": null, "raman_active": false, "kinetic_energy": "Cs 64%, I 33%"}, {"frequency_cm-1": 36, "symmetry": "E2u", "relative_intensity": null, "raman_active": false, "kinetic_energy": "Cs 74%, I 17%"}, {"frequency_cm-1": 37, "symmetry": "A1g", "relative_intensity": null, "raman_active": true, "kinetic_energy": "Cs 96%"}, {"frequency_cm-1": 39, "symmetry": "E1u (⊥ c)", "relative_intensity": 28, "raman_active": false, "kinetic_energy": "Cs 74%, I 21%"}, {"frequency_cm-1": 40, "symmetry": "B1g", "relative_intensity": null, "raman_active": false, "kinetic_energy": "Cs 77%, I 17%"}, {"frequency_cm-1": 40, "symmetry": "A2g", "relative_intensity": null, "raman_active": false, "kinetic_energy": "I 100%", "motion": "bends Er₂I₉ groups"}, {"frequency_cm-1": 40, "symmetry": "A2u (∥ c)", "relative_intensity": 13, "raman_active": false, "kinetic_energy": "Cs 87%"}, {"frequency_cm-1": 41, "symmetry": "E2g", "relative_intensity": null, "raman_active": true, "kinetic_energy": "Cs 76%, I 18%"}, {"frequency_cm-1": 41, "symmetry": "E1u (⊥ c)", "relative_intensity": 0, "raman_active": false, "kinetic_energy": "I 55%, Cs 45%"}, {"frequency_cm-1": 42, "symmetry": "B1u", "relative_intensity": null, "raman_active": false, "kinetic_energy": "I 100%", "motion": "bends Er₂I₉ groups"}, {"frequency_cm-1": 47, "symmetry": "E1g", "relative_intensity": null, "raman_active": true, "kinetic_energy": "I 57%, Er 35%", "motion": "bends Er₂I₉ groups"}, {"frequency_cm-1": 49, "symmetry": "E2u", "relative_intensity": null, "raman_active": false, "kinetic_energy": "I 87%", "motion": "bends Er₂I₉ groups"}, {"frequency_cm-1": 58, "symmetry": "B2u", "relative_intensity": null, "raman_active": false, "kinetic_energy": "I 52%, Cs 35%", "motion": "bends Er₂I₉ groups"}, {"frequency_cm-1": 59, "symmetry": "E1u (⊥ c)", "relative_intensity": 2, "raman_active": false, "kinetic_energy": "I 93%", "motion": "bends Er₂I₉ groups"}, {"frequency_cm-1": 60, "symmetry": "A1g", "relative_intensity": null, "raman_active": true, "kinetic_energy": "I 85%", "motion": "bends Er₂I₉ groups"}, {"frequency_cm-1": 62, "symmetry": "E2u", "relative_intensity": null, "raman_active": false, "kinetic_energy": "I 73%, Er 25%", "motion": "bends Er₂I₉ groups"}, {"frequency_cm-1": 63, "symmetry": "E2g", "relative_intensity": null, "raman_active": true, "kinetic_energy": "I 94%", "motion": "bends Er₂I₉ groups"}, {"frequency_cm-1": 63, "symmetry": "E1g", "relative_intensity": null, "raman_active": true, "kinetic_energy": "I 89%", "motion": "bends Er₂I₉ groups"}, {"frequency_cm-1": 68, "symmetry": "A2u (∥ c)", "relative_intensity": 10, "raman_active": false, "kinetic_energy": "I 83%, Er 15%", "motion": "bends Er₂I₉ groups"}, {"frequency_cm-1": 69, "symmetry": "E2g", "relative_intensity": null, "raman_active": true, "kinetic_energy": "I 87%", "motion": "bends Er₂I₉ groups"}, {"frequency_cm-1": 70, "symmetry": "E1u (⊥ c)", "relative_intensity": 10, "raman_active": false, "kinetic_energy": "I 85%", "motion": "bends Er₂I₉ groups"}, {"frequency_cm-1": 72, "symmetry": "B1g", "relative_intensity": null, "raman_active": false, "kinetic_energy": "I 92%", "motion": "bends Er₂I₉ groups"}, {"frequency_cm-1": 81, "symmetry": "A1g", "relative_intensity": null, "raman_active": true, "kinetic_energy": "I 69%, Er 30%", "motion": "bends Er₂I₉ groups"}, {"frequency_cm-1": 81, "symmetry": "B2u", "relative_intensity": null, "raman_active": false, "kinetic_energy": "I 72%, Er 27%", "motion": "bends Er₂I₉ groups"}, {"frequency_cm-1": 83, "symmetry": "E1g", "relative_intensity": null, "raman_active": true, "kinetic_energy": "I 98%", "motion": "stretches Er–I antisymmetrically"}, {"frequency_cm-1": 83, "symmetry": "E2u", "relative_intensity": null, "raman_active": false, "kinetic_energy": "I 98%", "motion": "stretches Er–I antisymmetrically"}, {"frequency_cm-1": 97, "symmetry": "E2g", "relative_intensity": null, "raman_active": true, "kinetic_energy": "I 95%", "motion": "stretches Er–I"}, {"frequency_cm-1": 98, "symmetry": "E1u (⊥ c)", "relative_intensity": 8, "raman_active": false, "kinetic_energy": "I 93%", "motion": "stretches Er–I"}, {"frequency_cm-1": 107, "symmetry": "A2u (∥ c)", "relative_intensity": 22, "raman_active": false, "kinetic_energy": "I 72%, Er 27%", "motion": "stretches Er–I"}, {"frequency_cm-1": 115, "symmetry": "B1g", "relative_intensity": null, "raman_active": false, "kinetic_energy": "I 80%, Er 19%", "motion": "stretches Er–I"}, {"frequency_cm-1": 122, "symmetry": "B2u", "relative_intensity": null, "raman_active": false, "kinetic_energy": "I 93%", "motion": "stretches Er–I symmetrically"}, {"frequency_cm-1": 123, "symmetry": "A1g", "relative_intensity": null, "raman_active": true, "kinetic_energy": "I 91%", "motion": "stretches Er–I symmetrically"}, {"frequency_cm-1": 145, "symmetry": "E1g", "relative_intensity": null, "raman_active": true, "kinetic_energy": "I 56%, Er 44%", "motion": "stretches Er–I antisymmetrically"}, {"frequency_cm-1": 149, "symmetry": "A2u (∥ c)", "relative_intensity": 40, "raman_active": false, "kinetic_energy": "I 67%, Er 32%", "motion": "stretches Er–I symmetrically"}, {"frequency_cm-1": 149, "symmetry": "E2u", "relative_intensity": null, "raman_active": false, "kinetic_energy": "I 58%, Er 42%", "motion": "stretches Er–I antisymmetrically"}, {"frequency_cm-1": 152, "symmetry": "E2g", "relative_intensity": null, "raman_active": true, "kinetic_energy": "Er 53%, I 47%", "motion": "stretches Er–I"}, {"frequency_cm-1": 156, "symmetry": "E1u (⊥ c)", "relative_intensity": 100, "raman_active": false, "kinetic_energy": "Er 51%, I 49%", "motion": "stretches Er–I"}, {"frequency_cm-1": 162, "symmetry": "B1g", "relative_intensity": null, "raman_active": false, "kinetic_energy": "I 58%, Er 42%", "motion": "stretches Er–I"}, {"frequency_cm-1": 165, "symmetry": "B2u", "relative_intensity": null, "raman_active": false, "kinetic_energy": "Er 51%, I 49%", "motion": "stretches Er–I symmetrically"}, {"frequency_cm-1": 166, "symmetry": "A1g", "relative_intensity": null, "raman_active": true, "kinetic_energy": "I 52%, Er 48%", "motion": "stretches Er–I symmetrically"}]}, "ground_state": {"method": "r²SCAN+rVV10", "program": "our DFT code", "energy_above_hull_meV_per_atom": 0, "magnetic_order_without_4f_moments": "none"}, "notes_on_the_results": {"notes": ["The Born charges, as means over directions and each element's atoms, are 1.37 for Cs, 3.17 for Er and −1.16 for I. A line's dipole needn't follow from the mean Born charges, since their principal values run from −1.76 to −0.69 for I.", "The lowest vibration at Γ, at 7 cm⁻¹, is too near zero to tell whether the crystal would distort.", "The remaining notes are on the crystal's structure and ground state.", "The ground state's band edges weren't searched for again with spin–orbit coupling, so its gap with that may be too wide."]}, "run_times": {"this_property": ["Our DFT code, r²SCAN+rVV10 finite-difference Γ-point phonons with their ground state (28 atoms, 18 k-points): 27 min on 16 vCPUs (Intel Xeon).", "Our DFT code, r²SCAN DFPT permittivity and Born charges with their ground state (28 atoms, 18 k-points, 32-point k-mesh for the field's response in a reduced basis): 11 min on 16 vCPUs (AMD EPYC).", "Together these used 10 vCPU-hours."]}}